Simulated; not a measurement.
{"step": "Al(CH3)2* + MoO2Cl2* → Al(CH3)2Cl* + MoO2Cl*", "face": "Mo(111)", "about": "Part of a network of reactions for the thermal atomic layer deposition of Mo on itself. The slab was cut from the crystal at rev-vdW-DF2's lattice (a = 3.149 Å), and is 9.7 Å thick, with its lowest 50% of atoms held. In rev-vdW-DF2 its surface energy is 8% above that of the lowest face that was tried, (110). In rev-vdW-DF2's tests of this slab with Cl, CO and an adatom, a finer k-mesh than the energies' moved an energy of adsorption by up to 0.03 eV (1.5%), a wider cell (where the site was the same) by 0.010 eV (0.6%), and more held layers by 0.06 eV (3.7%), where the percentages are of those energies' mean size.", "method": "Plane-wave PAW DFT in our DFT code. rev-vdW-DF2 made the structures and vibrations, from starts that learned potentials proposed, and r²SCAN+rVV10, optB88-vdW and RPBE are single points on those structures. optB88-vdW is close kin to rev-vdW-DF2, so their agreement shows little, and RPBE has no dispersion, so it binds large fragments too weakly. A star marks what is adsorbed. Each fragment is alone in its cell on a clean face, where a film that grows is crowded and rough. Energies are electronic, with no zero-point energy unless they say so. The slab is Mo84, with its lowest 42 atoms held, in a cell of 1.20 nm² by 25 Å, with a dipole correction. Its k-mesh is 2×2 shifted for structures and 3×3 shifted for energies, which are extrapolated from a Gaussian smearing of 0.2 eV. Each energy had a search for lower electronic states. rev-vdW-DF2's also tested for a magnet, and the other methods have spin only where it found one. Wavenumbers are with the slab held still, so by the reduced mass the stretch of a bond to one of its atoms is too low, by up to about half where that atom is much the lighter. Reactants and products are each at their lowest found, and apart, from runs that aren't among those timed here. For a metal complex that any cycle doses, a whole silane, H2, O2, O3 and N2O, that is only among the forms in which it lands from the gas. Atoms count as bonded within 1.22 times the sum of their covalent radii plus 0.1 Å, and hollows of different stacking aren't told apart.", "search": "The learned potential PET-MAD began 18 scans and 40 guesses with the bonds half made, and refined the lowest, which it also tried at 24 other places. Another learned potential climbed from 32 copies of the lowest tops. DFT tried 2 of the lowest paths, and a lower one may exist. Moves between sites and conformers are taken to be faster than the step. One calculator jumped between all these structures, which is the likely cause of any warning on its trajectory's energy.", "known_errors": ["Against 15 barriers of small molecules on Ru, Rh, Ir and NiAl, derived from measurements (three are those of functionals that match molecular beams, one of them RPBE), the mean absolute error was 0.41 eV (46% of the mean size) in rev-vdW-DF2, 0.50 (55%) in r²SCAN+rVV10, 0.35 (39%) in optB88-vdW and 0.16 (18%) in RPBE. On average rev-vdW-DF2 put the 7 from the gas 0.56 eV (77%) too low, the 5 splittings on the surface 0.29 eV (31%) too low and the 3 recombinations 0.28 eV (22%) too high. In rev-vdW-DF2, 29 differences between them of over 0.2 eV (0.87 on average) were 58% off, and 86% had the right sign. So rev-vdW-DF2 missed our pass mark (0.2 eV and 25%, with differences under 50% off and 85% right in sign). RPBE met it. Trends between faces are barely tested. No measured case had a halogen, a precursor or a large ligand, or was on Mo or a silicide.", "In all 26 whole reactions that were checked against tabulated enthalpies (of metal halides, carbonyls and RuO₄), all four methods put the way from the gaseous precursor to the film too far uphill, by a mean 1.6 to 1.9 eV a molecule (47% to 57% of the mean size). Their spread doesn't show this error, and how it's shared among the steps is unknown.", "A random 162 steps were searched again on PET-MAD alone, about three times as hard and from another seed. In rev-vdW-DF2 its top was over 0.1 eV lower (about 14% of a typical barrier) in 24, and that much higher in 11. Only 10 of the lower ones were converged saddles that lead to the products, and those were at most 0.5 eV lower.", "As a test of the program alone, VASP made r²SCAN+rVV10 single points on the same structures for 1099 steps of smaller fragments without spin. Its barriers differed from our DFT code's by a mean 0.004 eV (0.6% of their mean size), and by at most 0.03."], "outcome": "The top is a saddle that was converged on DFT's forces, with a negative curvature along its mode. DFT relaxations from its two sides gave the structures before and after it. Those could stop at 0.05 eV/Å, so either may be a shelf and no true minimum.", "top_above_the_reactants_eV": {"rev-vdW-DF2": -0.04, "r²SCAN+rVV10": -0.07, "optB88-vdW": -0.07, "RPBE": 0.08, "range": "0.15 eV, of values near zero (0.03 eV without RPBE)"}, "reaction_energy_eV": {"rev-vdW-DF2": -0.56, "r²SCAN+rVV10": -0.61, "optB88-vdW": -0.62, "RPBE": -0.7, "range": "0.14 eV, 22% of their mean size (0.06 eV without RPBE)", "signs": "agree"}, "rates": {"about": "By transition-state theory, at kT/h over the highest in free energy of the top and the two sides, with no tunnelling, diffusion or count of equivalent paths. Where two fragments meet, a constant is per site, and is to be multiplied by both coverages. The adsorbate's atoms vibrate harmonically on a rigid slab, with imaginary modes and those under 50 cm⁻¹ raised to that, which understates the entropy of what is loosely bound.", "°C": [200, 300, 400], "forward": {"rev-vdW-DF2_zero_point_change_to_the_top_eV": 0.01, "rev-vdW-DF2_prefactor_over_the_top_at_300_°C_per_s": "2.2e+12", "log10_rate_constant_per_s": {"rev-vdW-DF2": [12.7, 12.6, 12.6], "r²SCAN+rVV10": [13.0, 12.9, 12.8], "optB88-vdW": [13.0, 12.9, 12.8], "RPBE": [11.4, 11.6, 11.7], "range": [1.6, 1.3, 1.1], "range_without_RPBE": [0.3, 0.3, 0.2]}}, "backward": {"rev-vdW-DF2_zero_point_change_to_the_top_eV": 0.0, "rev-vdW-DF2_prefactor_over_the_top_at_300_°C_per_s": "1.3e+12", "log10_rate_constant_per_s": {"rev-vdW-DF2": [6.5, 7.4, 8.1], "r²SCAN+rVV10": [6.3, 7.3, 8.0], "optB88-vdW": [6.2, 7.2, 8.0], "RPBE": [3.8, 5.2, 6.2], "range": [2.7, 2.2, 1.9], "range_without_RPBE": [0.3, 0.2, 0.1]}}}, "in_rev-vdW-DF2": {"apart": {"Al(CH3)2*": "Al to 7 Mo; C to 1 Mo (×2)", "MoO2Cl2*": "Mo to 7 Mo; Cl to 2 Mo (×2); O to 2 Mo; O to 1 Mo", "Al(CH3)2Cl*": "Al to 7 Mo; C to 1 Mo (×2); Cl to 1 Mo", "MoO2Cl*": "Mo to 7 Mo; Cl to 1 Mo; O to 2 Mo (×2)"}, "along_the_path": {"before": {"eV_against_the_top_on_the_structures_mesh": -0.23, "parting_Mo10–Cl12_Å": 2.65, "forming_Al1–Cl12_Å": 3.73, "bonded": "Al to 7 Mo; C to 1 Mo (×2); Mo to 7 Mo; Cl to 1 Mo; Cl to 2 Mo; O to 2 Mo (×2)"}, "top": {"eV_against_the_top_on_the_structures_mesh": 0.0, "parting_Mo10–Cl12_Å": 2.5, "forming_Al1–Cl12_Å": 3.21, "bonded": "Al to 7 Mo; C to 1 Mo (×2); Mo to 7 Mo; Cl to 1 Mo; Cl to 2 Mo; O to 2 Mo (×2)"}, "after": {"eV_against_the_top_on_the_structures_mesh": -0.46, "parting_Mo10–Cl12_Å": 3.78, "forming_Al1–Cl12_Å": 2.29, "bonded": "Al to 7 Mo; C to 1 Mo (×2); Mo to 7 Mo; Cl to 1 Mo (×2); O to 2 Mo (×2)"}}, "at_the_top": {"bonds_to_the_slab_Å": {"Al1–Mo(s)": [2.65, 2.65, 2.71, 2.86, 2.94, 3.1, 3.19], "C2–Mo(s)": [2.29], "C6–Mo(s)": [2.34], "Mo10–Mo(s)": [2.49, 2.7, 2.82, 2.86, 2.92, 2.94, 3.25], "Cl11–Mo(s)": [2.39], "Cl12–Mo(s)": [2.76, 2.89], "O13–Mo(s)": [2.0, 2.07], "O14–Mo(s)": [2.02, 2.1]}, "own_bonds_Å": {"Al1–C2": 2.19, "Al1–C6": 2.15, "Mo10–Cl11": 2.61, "Mo10–Cl12": 2.5, "Mo10–O13": 2.06, "Mo10–O14": 2.03}, "bader_charge_e": -2.15, "bader_charges_e": {"Al1": 1.43, "C2": -0.7, "C6": -0.71, "Mo10": 0.98, "Cl11": -0.56, "Cl12": -0.61, "O13": -1.07, "O14": -1.07}, "work_function_eV": {"clean": 4.27, "with_it": 4.29}, "d_band_centre_of_the_bonded_atoms_when_clean_eV": -0.17, "largest_move_of_a_slab_atom_Å": 0.31, "wavenumbers_cm-1": "66i 83 104 110 115 136 147 149 170 191 196 207 222 251 271 280 290 321 344 378 405 407 419 440 483 521 535 539 606 635 1162 1181 1349 1364 1371 1385 2809 2848 2918 2926 2966 2972", "structure_Å": "Al1 0.00 0.00 1.04; C2 -0.60 1.71 2.28; H3 -0.10 2.70 2.41; H4 -0.22 1.13 3.14; H5 -1.69 1.83 2.43; C6 -0.94 -1.46 2.30; H7 -1.91 -1.17 2.75; H8 -0.15 -1.26 3.06; H9 -0.89 -2.57 2.22; Mo10 4.68 1.45 0.93; Cl11 6.75 1.06 2.47; Cl12 2.47 1.76 2.08; O13 4.42 -0.57 1.21; O14 5.15 3.40 1.23; Mo(s) 0.19 0.03 -1.60; Mo(s) 1.86 2.00 -0.60; Mo(s) -2.27 0.50 -0.77; Mo(s) 1.02 -2.37 -0.67; Mo(s) -0.70 2.45 0.12; Mo(s) 2.70 -0.41 0.19; Mo(s) -1.52 -1.95 0.09; Mo(s) 4.47 1.49 -1.55; Mo(s) 5.32 -0.96 -0.61; Mo(s) 6.15 3.45 -0.61; Mo(s) 3.56 3.95 0.09; Mo(s) 7.21 0.96 0.14"}}, "notes": ["In rev-vdW-DF2, r²SCAN+rVV10, optB88-vdW the top lies below the reactants or the products, so the barrier is only the rise to the higher of those."], "notes_on_the_results": {"doubts": ["The minimum just before the top, with the reactants side by side, lies 0.28 eV below them apart, so the barrier from there is that much higher."]}, "run_times": ["a search for a fragment's poses with the learned potential PET-MAD (93 atoms): 916 s on 16 vCPUs (Intel Xeon).", "a search for a step's saddles with the learned potential PET-MAD (98 atoms): 2,357 s on 16 vCPUs (AMD EPYC).", "rev-vdW-DF2 search for a saddle and its ends in our DFT code, with the learned potential PET-MAD choosing the steps, 2 runs (98 atoms): 967 to 3,403 s each on 16 vCPUs (Intel Xeon).", "rev-vdW-DF2 relaxation of a slab in our DFT code (84 atoms): 71 s on 16 vCPUs (Intel Xeon).", "rev-vdW-DF2 single point on a slab in our DFT code, with a search for lower electronic states, 3 runs (84 to 98 atoms): 55 to 929 s each on 16 vCPUs (AMD EPYC, Intel Xeon).", "r²SCAN+rVV10 single point on a slab in our DFT code, with a search for lower electronic states, 2 runs (84 to 98 atoms): 183 to 243 s each on 16 vCPUs (AMD EPYC).", "optB88-vdW single point on a slab in our DFT code, with a search for lower electronic states, 2 runs (84 to 98 atoms): 77 to 81 s each on 16 vCPUs (AMD EPYC, Intel Xeon).", "RPBE single point on a slab in our DFT code, with a search for lower electronic states, 2 runs (84 to 98 atoms): 76 to 168 s each on 16 vCPUs (Intel Xeon).", "searches for saddles and their ends with a learned potential, and not DFT (98 atoms): 36 s on one shared H100.", "rev-vdW-DF2 force constants of an adsorbate by finite differences in our DFT code, 3 runs (98 atoms): 547 to 1,103 s each on 16 vCPUs (AMD EPYC)."]}